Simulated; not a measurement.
{"formula": "SrP2S6", "space_group": "C2/c", "property": "effective masses", "method": {"name": "r²SCAN+rVV10 without spin–orbit coupling or phonons, as the bare bands' conductivity masses, averaged over each edge's carriers at 300 K", "program": "The DFT code and BoltzTraP2 26.3.1", "known_error": "In our tests against HSE06 with spin–orbit coupling, r²SCAN's mean masses were 8% off for the electrons of 12 semiconductors and 13% off for the holes of nine, which were mostly too light."}, "notes": ["A carrier's mass is the harmonic mean over directions.", "The distance to the next band is the least at one k-point, among the states within 0.1 eV of the edge.", "Coordinates of k are in the reciprocal axes of the conventional cell.", "The remaining notes are on the crystal's structure and ground state.", "The gap in r²SCAN+rVV10 is typically 20 to 30% too narrow, by our tests."], "values": {"electron_mass_mₑ": 2.0, "electron_masses_by_direction_mₑ": {"at 23° from the normal to the ab plane": 1.3, "along [10−1]": 1.6, "along b": 8.9}, "electron_density_of_states_mass_mₑ": 4.9, "effective_density_of_conduction_states_at_300_K_per_cm3": 2.7e+20, "conduction_bottom_at": "near k = (0.29, 0, −0.43)", "distance_to_the_next_conduction_band_eV": 0.0, "hole_mass_mₑ": 1.4, "hole_masses_by_direction_mₑ": {"along [10−1]": 0.63, "at 23° from the normal to the ab plane": 2.1, "along b": 32}, "hole_density_of_states_mass_mₑ": 2.5, "effective_density_of_valence_states_at_300_K_per_cm3": 9.8e+19, "valence_top_at": "Γ", "distance_to_the_next_valence_band_eV": 0.22}, "structure": {"cell": {"a": 12.038, "b": 13.011, "c": 5.684, "beta": 98.77}, "sites": [["Sr", "4e", 0, 0.1294, 0.25], ["P", "8f", 0.2073, 0.4231, 0.2268], ["S", "8f", 0.1234, 0.0848, 0.7458], ["S", "8f", 0.1276, 0.3043, 0.0727], ["S", "8f", 0.1492, 0.4353, 0.5586]], "relaxed_in": "r²SCAN+rVV10", "starting_structure": "a calculated one from the Alexandria database"}, "ground_state": {"method": "r²SCAN+rVV10", "program": "dft", "energy_above_hull_meV_per_atom": 95, "magnetic_order": "none"}, "run_times": {"this_property": ["r²SCAN+rVV10 single point with band energies, 6 runs (18 atoms, 24 k-points): from 8 s (bands at 44 k-points) to 23 s (bands at 320 k-points) on 16 vCPUs (AMD EPYC), summing to 1.7 min.", "r²SCAN+rVV10 single point with band energies (18 atoms, 24 k-points, bands at 1 k-point): 13 s on 4 vCPUs (Intel Xeon).", "BoltzTraP2, band interpolation and Boltzmann transport (18 atoms, 7 bands, 683 irreducible k-points): 23 s on 4 vCPUs (AMD EPYC).", "Together these used 29 vCPU-minutes."]}}